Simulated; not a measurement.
{"formula": "BPO4", "space_group": "I-4", "property": "the electronic and static permittivities, Born charges and optical vibrations at Γ", "method": {"name": "the dielectric response, starting from the crystal as relaxed in r²SCAN+D3", "program": "our DFT code", "run_in": "r²SCAN+D3", "as_run": ["Our DFT code calculated the response to a field and the vibrations at Γ by perturbation theory in r²SCAN+D3, for the relaxed crystal."], "by_quantity": ["birefringence: r²SCAN+D3, of the electrons alone, at long wavelengths; in size", "refractive index: r²SCAN+D3, of the electrons alone, at long wavelengths"], "in_general": "Perturbation theory gives the electronic permittivity and, except in most magnets, the Born charges. Where it can't take the ground state's functional, another stands in. Harmonic vibrations give the ions' part. Against measurements, r²SCAN's electronic permittivity was typically 5% off (HSE06's 2%), at worst 31% high or 66% low, and the top frequency 3%. Across 120 crystals, r²SCAN's static permittivity was typically 4% off below 20, and 21% above. Our DFT code gives the electrons' response and force constants. A repeat uses VASP. Our own scripts take slopes where runs give only forces or Berry phases, impose symmetry and sum rules, find the modes, and apply Gonze and Lee's formulas."}, "notes": ["Our DFT code calculated the response to a field and the vibrations at Γ by perturbation theory in r²SCAN+D3, for the relaxed crystal."], "structure": {"cell": {"a": 4.317, "c": 6.654}, "sites": [["B", "2a", 0, 0, 0], ["P", "2c", 0, 0.5, 0.25], ["O", "8g", 0.143, 0.2412, 0.1231]], "relaxed_in": "r²SCAN+D3", "starting_structure": "a measured one from the Crystallography Open Database"}, "values": {"electronic_permittivity": 2.55, "static_permittivity": 4.8, "refractive_index": 1.596, "birefringence": 0.008, "lowest_optical_vibration_at_Γ_in_cm⁻¹": 245, "highest_vibration_at_Γ_without_the_longitudinal_shift_in_cm⁻¹": 1126, "highest_vibration_at_Γ_with_the_longitudinal_shift_in_cm⁻¹": 1276}, "notes_on_the_results": {"notes": ["Electronic permittivity ε∞, with the ions held: 2.54 in the plane of a and b and 2.56 along c, with a mean of 2.55. Well below the gap and above the vibrations, the mean gives a refractive index of 1.596, and the birefringence is 0.008, with the higher index for a field along c.", "Born charges in e, as means over directions: B +2.76, P +3.76, O −1.63 (principal values −2.82, −1.10 and −0.97).", "Static permittivity, with the ions free and the cell held: 4.61 in the plane of a and b and 5.11 along c, with a mean of 4.78. Of the 2.23 that the ions add to the mean, 0.47 comes from the vibration at 933 cm⁻¹ (kinetic energy 75% B and 17% O), 0.41 from that at 1077 cm⁻¹ (68% O and 32% P) and 0.41 from that at 620 cm⁻¹ (55% O, 30% P and 14% B). The lowest vibration that adds 0.1 or more is at 540 cm⁻¹ (68% O and 29% P), and adds 0.37. The polar vibrations' mean frequency, weighted by what each adds and taken over inverse squares, is 752 cm⁻¹. That leaves out those under 540 cm⁻¹, which together add only 0.08.", "Optical vibrations at Γ, without the longitudinal shift, in cm⁻¹: 245* (×2), 461, 496, 540*, 607*, 620* (×2), 921*, 933* (×2), 1055*, 1077* (×2), 1126. Those marked * are infrared-active. The lowest one's kinetic energy is 98% O, and the highest one's 100% O. With the field that a long polar wave brings, the highest frequency in any direction is 1276 cm⁻¹, and that vibration's kinetic energy is 56% O, 25% P and 19% B."]}, "run_times": {"this_calculation": ["Our DFT code, r²SCAN+D3 DFPT Γ-point phonons, permittivity and Born charges with their ground state (6 atoms, 144 k-points): 42 s on 4 vCPUs (AMD EPYC)."]}}